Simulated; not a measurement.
{"formula": "CeMn(AsO4)2", "space_group": "I-4m2", "property": "magnetic ordering temperature, exchange couplings and magnons", "method": {"name": "r²SCAN+U (U = 1 eV on Ce and 1.7 eV on Mn) fit to collinear orders' energies, with a classical Monte Carlo", "program": "The DFT code and UppASD 6.0.2", "known_error": "On oxides and fluorides with a U it was mostly too low, and came within a quarter of the measured ordering temperature for 7 of 9 in our first test but only 1 of 11 in a second, where it gave 0.1 to 2 times the measured one, and it was far too high for a ferromagnetic iodide."}, "notes": ["The couplings are from the energies of collinear orders, with the relaxed crystal held. 6 runs were made, in cells of up to 24 atoms. The k-meshes have 32 to 36 points.", "They are fitted to E = −Σ J e·e over pairs of unit vectors, so a positive J favours parallel spins. There are 3 couplings, out to 7.0 Å, which take in those of longer bonds. They have as many terms as there are energies, so nothing tests the fit.", "The magnons are from linear spin-wave theory without anisotropy.", "The Curie–Weiss temperature is much rougher than an ordering temperature, and can have the wrong sign where couplings compete.", "A coupling's neighbours are the number of such pairs that an atom of its first site has, on average.", "With the same couplings, quantum spins S would have mean-field and Curie–Weiss temperatures (S + 1)/S times as large as these classical ones.", "With a U the couplings and magnons may still be too strong. Classical spins order too low, which can hide that in the temperature.", "The remaining notes are on the crystal's structure and ground state.", "In our tests on oxides of divalent Mn or Ni, the gap in r²SCAN with a U was mostly too narrow, by up to 1.8 eV.", "r²SCAN+U can choose the wrong magnetic order, or give one to a crystal that really has none."], "structure": {"cell": {"a": 7.011, "c": 6.321}, "sites": [["Ce", "2a", 0, 0, 0], ["Mn", "2c", 0, 0.5, 0.25], ["As", "2b", 0, 0, 0.5], ["As", "2d", 0, 0.5, 0.75], ["O", "8i", 0.1842, 0, 0.6742], ["O", "8i", 0.3168, 0, 0.0781]], "relaxed_in": "r²SCAN+U (U = 1 eV on Ce and 1.7 eV on Mn)", "starting_structure": "a calculated one from the Alexandria database"}, "values": {"neel_temperature_K": null, "mean_field_temperature_K": 7.2, "curie_weiss_temperature_K": -8.8, "model_keeps_the_order": true, "magnon_bandwidth_meV": 0.83, "fastest_magnon_speed_km_per_s": 0.62, "slowest_magnon_speed_km_per_s": 0.07, "mean_spins_with_what_they_induce_μB": {"Mn": 5.0}, "chief_couplings": [{"pair": "Mn–Mn", "distance_Å": 5.88, "neighbours": 8, "spins": "half opposed", "J_meV": -0.06}, {"pair": "Mn–Mn", "distance_Å": 6.32, "neighbours": 2, "spins": "parallel", "J_meV": 0.01}, {"pair": "Mn–Mn", "distance_Å": 7.01, "neighbours": 4, "spins": "opposed", "J_meV": -0.46}]}, "ground_state": {"method": "r²SCAN+U", "program": "dft", "energy_above_hull_meV_per_atom": 22, "magnetic_order": "antiferromagnetic"}, "notes_on_the_results": {"notes": ["All of one atom's couplings add up to: Mn +1.86 meV. In such a sum each counts as positive where it favours this order. In the model, parallel spins lie 2.1 meV per spin above this order, with the structure held.", "In the model this order is stable against every small turn, so no spiral, canting or other order lies lower.", "In a classical Monte Carlo (UppASD) it orders at 3.8 K, against 7.2 K in mean field. In one direction the order has next to no stiffness, so the Monte Carlo's figure depends much on the shape of the sample that was simulated, and isn't given as a value."]}, "run_times": {"this_property": ["r²SCAN+U single point, 6 runs (24 atoms, spin-polarised): from 58 s (36 k-points) to 2.4 min (32 k-points) on 4 vCPUs (Intel Xeon), summing to 11 min.", "UppASD, classical Heisenberg Monte Carlo temperature scan with the model's ground state and spin waves (2 spins and 14 couplings per cell, supercells of some thousands of spins): 19 s on 16 vCPUs (AMD EPYC).", "Together these used 48 vCPU-minutes."]}}